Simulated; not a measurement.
{"formula": "MgZnSeS", "space_group": "R3m", "property": "Seebeck coefficient against doping and temperature", "of": {"carriers": "holes"}, "method": {"name": "Boltzmann equation at a constant relaxation time, on HSE06's bands with spin–orbit coupling, as our own script fitted them to its levels and r²SCAN's", "program": "The DFT code and BoltzTraP2 26.3.1"}, "notes": ["BoltzTraP2 interpolated the bands from 148 k-points that symmetry leaves distinct, and misses further points near the edges by about 1 meV.", "Each mass is that of one parabolic band with as many holes and the same conductivity or Seebeck coefficient.", "While one sign of carrier conducts, the coefficient depends on how the relaxation time changes with energy, and not on its length. The second set of values has scattering in proportion to the density of states, which in doped crystals missed measurements by more, nearly always falling short, and sometimes had the wrong sign.", "Doping only moves the Fermi level in the static crystal's bands, which is crude at 10²¹ per cm³. Phonon drag and polarons are left out, and whether the crystal can be so doped or so heated isn't calculated.", "The remaining notes are on the crystal's structure and ground state.", "The gap in r²SCAN is typically 20 to 30% too narrow, by our tests."], "caution": "Some of these results are doubtful; see the notes after them.", "values": {"net_doping_per_cm3": [1e+18, 1e+19, 1e+20, 1e+21], "seebeck_coefficient_microvolt_per_K": {"300 K": [470, 278, 119, 44], "600 K": [582, 385, 202, 84], "900 K": [652, 455, 265, 119]}, "seebeck_coefficient_with_scattering_by_density_of_states_microvolt_per_K": {"300 K": [390, 200, 58, 19], "600 K": [501, 305, 129, 39], "900 K": [569, 372, 186, 61]}, "seebeck_coefficient_by_axis_microvolt_per_K": {"a": {"300 K": [471, 278, 119, 44], "600 K": [582, 385, 202, 83], "900 K": [651, 454, 264, 116]}, "c": {"300 K": [452, 258, 101, 56], "600 K": [585, 390, 218, 121], "900 K": [702, 506, 324, 202]}}, "conductivity_over_relaxation_time_1e18_per_ohm_m_s": {"300 K": [0.05, 0.48, 3.9, 24], "600 K": [0.037, 0.36, 3.3, 24], "900 K": [0.03, 0.3, 2.9, 23]}, "conductivity_over_relaxation_time_by_axis_1e18_per_ohm_m_s": {"a": {"300 K": [0.073, 0.71, 5.8, 34], "600 K": [0.054, 0.53, 4.8, 34], "900 K": [0.045, 0.44, 4.2, 34]}, "c": {"300 K": [0.0035, 0.034, 0.23, 2.0], "600 K": [0.0023, 0.023, 0.2, 2.0], "900 K": [0.0022, 0.022, 0.21, 2.4]}}, "fermi_level_below_the_valence_band_top_eV": {"300 K": [-0.08, -0.01, 0.07, 0.27], "600 K": [-0.22, -0.1, 0.03, 0.26], "900 K": [-0.39, -0.21, -0.02, 0.24]}, "conductivity_mass_in_electron_masses": {"300 K": [0.56, 0.58, 0.72, 1.2], "600 K": [0.77, 0.78, 0.85, 1.2], "900 K": [0.92, 0.93, 0.98, 1.2]}, "seebeck_mass_in_electron_masses": {"300 K": [0.83, 0.85, 0.96, 1.5], "600 K": [0.99, 1.0, 1.1, 1.5], "900 K": [1.1, 1.1, 1.2, 1.5]}, "highest_power_factor_over_relaxation_time_1e10_W_per_m_K2_s": {"300 K": 5.6, "600 K": 17, "900 K": 33}, "doping_at_that_power_factor_per_cm3": {"300 K": 7e+19, "600 K": 1e+21, "900 K": 1e+21}, "seebeck_coefficient_at_that_power_factor_microvolt_per_K": {"300 K": 139, "600 K": 84, "900 K": 119}, "with_a_coefficient_of_at_least_100_microvolt_per_K": {"highest_power_factor_over_relaxation_time_1e10_W_per_m_K2_s": {"600 K": 16}, "doping_at_that_power_factor_per_cm3": {"600 K": 6e+20}, "seebeck_coefficient_at_that_power_factor_microvolt_per_K": {"600 K": 101}}, "gap_of_these_bands_eV": 2.9}, "structure": {"cell": {"a": 4.011, "c": 19.619}, "sites": [["Mg", "3a", 0, 0, 0], ["Zn", "3a", 0, 0, 0.4923], ["Se", "3a", 0, 0, 0.8683], ["S", "3a", 0, 0, 0.3731]], "relaxed_in": "r²SCAN", "starting_structure": "a calculated one from the Alexandria database"}, "ground_state": {"method": "r²SCAN", "program": "dft", "energy_above_hull_meV_per_atom": 26, "magnetic_order": "none"}, "notes_on_the_results": {"notes": ["The bands are r²SCAN's, corrected by a fit to HSE06's own levels at 58 k-points. Near the edges the fit misses a point that is left out of it by about 1 meV, on average.", "The bands have a gap of 2.90 eV, against a gap of 2.42 eV in r²SCAN with spin–orbit coupling.", "Within 0.3 eV of their top, the valence bands have maxima at Γ (one valley) and at Γ (one valley, 0.18 eV lower).", "The values without an axis are for grains of all orientations side by side. It can conduct under 5% as well along c as it does at best, so the coefficient there is of little use.", "The highest power factor is sought among the dopings of 10¹⁷ to 10²¹ per cm³ that give the coefficient the carriers' own sign, and leave the Fermi level within 0.5 eV of the gap. At 600 and 900 K it is still rising at one of those limits. At 600 K its coefficient is under 100 μV/K in size, so the carriers' own conduction of heat would leave a poor thermoelectric."], "on_the_method": {"known_error": "In our only tests with gaps over 1 eV in r²SCAN, on three oxides and TiCoSb, whose gaps reach 2.2 eV, it fell short of all 14 measured coefficients, typically by a third."}}, "run_times": {"this_property": ["r²SCAN+SOC single point with band energies, 7 runs (4 atoms, 108 k-points): from 11 s (bands at 10 k-points) to 27 s (bands at 59 k-points) on 4 vCPUs (AMD EPYC), summing to 1.9 min.", "Gaussian-process model of a hybrid's correction to the bands, 3 runs: 1 to 2 s each on 4 vCPUs (AMD EPYC), summing to 4 s.", "HSE06+SOC single point with band energies, 2 runs (4 atoms, 64 k-points, light settings): 54 s (bands at 28 k-points) and 56 s (bands at 20 k-points) on 16 vCPUs (AMD EPYC).", "BoltzTraP2, band interpolation and Boltzmann transport (4 atoms, 8 bands, 148 irreducible k-points): 16 s on 4 vCPUs (AMD EPYC).", "BoltzTraP2, band interpolation and search for valleys (4 atoms, 8 bands, 148 irreducible k-points): 15 s on 4 vCPUs (AMD EPYC).", "Together these used 39 vCPU-minutes."]}}